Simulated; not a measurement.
{"formula": "Pb2PdBr6", "space_group": "P2_1/c", "property": "surface energy and band edges", "of": {"face": "(1 0 0)", "termination": "half a plane of Pd, with Br at 0.51 Å beneath it as cut"}, "method": {"name": "r²SCAN+rVV10 on a slab", "program": "dft"}, "notes": ["The cut leaves half of one plane on each side, and a face that ends in a whole plane can have very different values.", "The slab is bare and stoichiometric. A learned potential (PET-OMat) chose its cut and starting positions, from which r²SCAN+rVV10 relaxed it.", "The values leave out spin–orbit coupling.", "The remaining notes are on the crystal's structure and ground state.", "In our tests on compounds of Rh, Ir, Pd, Pt or Au with oxygen or a halogen, the gap in r²SCAN+rVV10 was typically 30 to 50% narrower than HSE06's, which may itself be too wide."], "caution": "Some of these results are doubtful; see the notes after them.", "values": {"surface_energy_J_per_m2": null, "ionisation_energy_eV": null, "electron_affinity_eV": null}, "structure": {"cell": {"a": 9.493, "b": 6.612, "c": 8.338, "beta": 90.5}, "sites": [["Pb", "4e", 0.2771, 0.0459, 0.6174], ["Pd", "2a", 0, 0, 0], ["Br", "4e", 0.0537, 0.193, 0.3453], ["Br", "4e", 0.2452, 0.6156, 0.4737], ["Br", "4e", 0.4418, 0.1466, 0.327]], "relaxed_in": "r²SCAN+rVV10", "starting_structure": "a calculated one from the Materials Project", "slab": {"atoms": 36, "thickness_A": 19.0, "surface_cell": {"a": 6.61, "b": 8.34, "gamma": 90.0}}}, "ground_state": {"method": "r²SCAN+rVV10", "program": "dft", "energy_above_hull_meV_per_atom": 1, "magnetic_order": "none"}, "notes_on_the_results": {"notes": ["More than 3.5 Å below the face, neighbouring atoms move 0.6 Å against each other as the slab relaxes, so it may no longer be a piece of this crystal. So its figures are unreliable, and none is given as a value.", "The cut breaks 7.3 Pd–Br (2.46 Å) bonds per nm², besides 7.3 Pb–Br (3.53 Å) and 3.6 Pd–Br (3.19 Å) contacts, for the two new faces together."], "on_the_method": {"known_error": "None applies, since it gives no value."}}, "run_times": {"this_property": ["The learned potential PET-OMat, first guess at the structure, which DFT may not use (18 atoms): 11 s on 4 vCPUs (Intel Xeon).", "The learned potential PET-OMat, screening and relaxations of candidate slabs, 3 runs (at most 128 atoms): from 69 s (1 face) to 4.8 min (17 faces) on 16 vCPUs, summing to 7.2 min.", "r²SCAN+rVV10 relaxation in a fixed cell, 7 runs (cell with vacuum): from 29 s (36 atoms, 6 k-points, 7 steps) to 1.7 min (90 atoms, 4 k-points, 6 steps) on 16 vCPUs (AMD EPYC), summing to 5.5 min.", "r²SCAN+rVV10 single point, 9 runs (cell with vacuum): from 11 s (36 atoms, 4 k-points) to 48 s (90 atoms, 4 k-points) on 16 vCPUs (AMD EPYC), summing to 4.1 min.", "r²SCAN+rVV10 single point, 4 runs: from 19 s (18 atoms, 36 k-points) to 49 s (36 atoms, 4 k-points, cell with vacuum) on 4 vCPUs (AMD EPYC), summing to 1.8 min.", "r²SCAN+rVV10 single point with band energies, 4 runs: from 6 s (18 atoms, 36 k-points, bands at 1 k-point) to 1.8 min (90 atoms, 4 k-points, bands at 14 k-points, cell with vacuum) on 16 vCPUs (AMD EPYC), summing to 4.0 min.", "r²SCAN+rVV10 single point with band energies (18 atoms, 18 k-points, bands at 1 k-point): 18 s on 4 vCPUs (AMD EPYC).", "HSE06 single point with band energies (18 atoms, 36 k-points, bands at 7 k-points): 43 s on 32 vCPUs (Intel Xeon).", "HSE06 single point, 3 runs (4 k-points, cell with vacuum): from 47 s (36 atoms) to 2.7 min (54 atoms) on 16 vCPUs (AMD EPYC), summing to 4.4 min.", "Together these used 7.2 vCPU-hours.", "These runs were for 4 cuts of its faces together."]}}